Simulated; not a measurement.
{"formula": "Cu2Al3", "space_group": "P-3m1", "property": "phonon spectrum", "method": {"name": "harmonic phonons by finite displacements in r²SCAN", "program": "The DFT code for the forces and phonopy 4.13 for the interpolation, with our own scripts for the force constants and sums", "known_error": "In our tests on crystals that r²SCAN makes metals without moments, the entropy at 298 K was typically 2% from the measured one and at worst 13% too low (13 crystals), the highest optical frequency at Γ, without any longitudinal shift, typically 4% and at worst 14% (14), and the zone's boundary wasn't tested."}, "notes": ["The force constants are from frozen waves at 4 distinct wavevectors, on a superlattice that is at least 8 Å across.", "The electrons are smeared by 0.15 eV, which weakens any anomaly that comes from the Fermi surface.", "On a superlattice under 10 Å across the displacements may be off by 5% or more, since it has few of the long waves on which they rest.", "The sums over the modes are given whether or not the crystal survives to each temperature, and leave out anharmonicity, thermal expansion and the electrons' part.", "The k-points can move a metal's low modes far: in our tests a denser mesh raised one by half in one metal, and made a large imaginary one real in another.", "An instability that the Fermi surface causes between the calculated wavevectors could be missed, as could a weak one to a uniform strain.", "The Debye temperature is that of a Debye spectrum with the same mean frequency, and can lie far from the usual one, which rests on the sound waves.", "The dispersion's lines are in the reciprocal axes of the conventional cell, and run from Γ up to the wave that doubles the primitive cell. A point with * is interpolated, which is least sure for the lowest branches, and can make a real mode imaginary. On a superlattice under 10 Å across, a low mode with * can be off by half or more, as one was in our test of HfVGe."], "values": {"has_imaginary_modes": false, "highest_frequency_cm-1": 369, "optical_frequencies_at_gamma_cm-1": [130, 130, 162, 193, 211, 211, 276, 276, 325, 325, 327, 360], "frequencies_at_zone_boundary_cm-1": {"L": [86, 132, 146, 156, 161, 179, 186, 193, 223, 259, 284, 314, 338, 339, 368], "A": [88, 88, 96, 96, 169, 179, 201, 225, 225, 267, 267, 324, 324, 326, 334], "M": [115, 117, 118, 122, 142, 185, 192, 214, 233, 263, 263, 325, 342, 344, 369]}, "dispersion_cm-1": {"(ζ, 0, 0)": {"ζ = 0": [0, 0, 0, 130, 130, 162, 193, 211, 211, 276, 276, 325, 325, 327, 360], "ζ = 1/8*": [33, 40, 72, 133, 133, 159, 194, 211, 213, 271, 273, 328, 329, 329, 361], "ζ = 1/4*": [65, 74, 127, 136, 143, 152, 193, 211, 221, 262, 267, 330, 335, 335, 364], "ζ = 3/8*": [93, 101, 131, 131, 145, 175, 192, 213, 230, 260, 264, 327, 340, 341, 368], "ζ = 1/2": [115, 117, 118, 122, 142, 185, 192, 214, 233, 263, 263, 325, 342, 344, 369]}, "(ζ, ζ, 0)": {"ζ = 0": [0, 0, 0, 130, 130, 162, 193, 211, 211, 276, 276, 325, 325, 327, 360], "ζ = 1/6*": [62, 99, 128, 136, 148, 158, 186, 216, 222, 254, 273, 331, 333, 339, 365], "ζ = 1/4*": [90, 120, 128, 139, 159, 173, 178, 220, 235, 239, 286, 328, 332, 351, 366], "ζ = 1/3*": [107, 107, 132, 150, 170, 170, 171, 227, 227, 241, 295, 327, 327, 360, 360], "ζ = 1/2": [115, 117, 118, 122, 142, 185, 192, 214, 233, 263, 263, 325, 342, 344, 369]}, "(0, 0, ζ)": {"ζ = 0": [0, 0, 0, 130, 130, 162, 193, 211, 211, 276, 276, 325, 325, 327, 360], "ζ = 1/8*": [26, 26, 61, 127, 127, 165, 194, 213, 213, 275, 275, 325, 325, 326, 358], "ζ = 1/4*": [51, 51, 115, 120, 120, 172, 196, 218, 218, 272, 272, 324, 325, 325, 351], "ζ = 3/8*": [73, 73, 108, 108, 153, 179, 199, 223, 223, 269, 269, 323, 324, 324, 341], "ζ = 1/2": [88, 88, 96, 96, 169, 179, 201, 225, 225, 267, 267, 324, 324, 326, 334]}}, "density_of_states": {"bin_width_cm-1": 20, "percent_of_modes": [0, 0, 1, 2, 4, 6, 11, 8, 8, 7, 7, 7, 4, 6, 3, 3, 12, 6, 5]}, "mean_frequency_cm-1": 220, "mean_frequency_by_element_cm-1": {"Cu": 161, "Al": 260}, "debye_temperature_of_the_mean_frequency_K": 423, "widest_gap_cm-1": 9, "branch_groups": [{"branches": 11, "range_cm-1": [0, 302], "kinetic_energy_percent": {"Cu": 51, "Al": 49}}, {"branches": 4, "range_cm-1": [311, 369], "kinetic_energy_percent": {"Al": 90, "Cu": 10}}], "zero_point_energy_meV_per_atom": 41.0, "vibrational_free_energy_meV_per_atom": {"50 K": 41, "100 K": 39, "200 K": 25, "298 K": 2, "600 K": -111, "1000 K": -320}, "vibrational_entropy_J_per_K_mol_atoms": {"50 K": 1.6, "100 K": 7.1, "200 K": 18.5, "298 K": 27.0, "600 K": 43.5, "1000 K": 56.0}, "isochoric_heat_capacity_J_per_K_mol_atoms": {"50 K": 4.2, "100 K": 12.2, "200 K": 20.0, "298 K": 22.5, "600 K": 24.3, "1000 K": 24.7}, "isochoric_specific_heat_at_298_K_J_per_g_K": 0.54, "mean_on_site_force_constant_N_per_m": {"Cu": 112, "Al": 118}, "rms_displacement_along_one_axis_at_298_K_Å": {"Cu": 0.085, "Al": 0.088}, "rms_displacement_along_one_axis_at_0_K_Å": {"Cu": 0.044, "Al": 0.053}, "rms_displacement_by_axis_at_298_K_Å": {"Cu": {"c": 0.079, "perpendicular to c": 0.088}, "Al": {"c": 0.085, "perpendicular to c": 0.089}}}, "structure": {"cell": {"a": 4.1, "c": 4.995}, "sites": [["Cu", "2d", "1/3", "2/3", 0.1602], ["Al", "1a", 0, 0, 0], ["Al", "2d", "1/3", "2/3", 0.6501]], "relaxed_in": "r²SCAN", "starting_structure": "a calculated one from the Materials Project"}, "ground_state": {"method": "r²SCAN", "program": "dft", "energy_above_hull_meV_per_atom": 29, "magnetic_order": "none"}, "notes_on_the_results": {"notes": ["The zone's boundary is listed only where a wave doubles the cell. The softest mode there has 72% of its kinetic energy on Cu and 28% on Al, and moves the atoms mostly perpendicular to c. Cu moves furthest."]}, "run_times": {"this_property": ["r²SCAN single point (5 atoms, 1,152 k-points): 12 s on 4 vCPUs (AMD EPYC).", "r²SCAN single point, 21 runs: from 12 s (5 atoms, 1,152 k-points) to 25 s (10 atoms, 576 k-points) on 16 vCPUs (AMD EPYC), summing to 6.5 min.", "phonopy, phonon spectrum and thermal properties from given force constants (5 atoms): 2 s on 4 vCPUs (AMD EPYC).", "phonopy, phonon density of states from given force constants (5 atoms): 2 s on 4 vCPUs (AMD EPYC).", "phonopy, phonon dispersion from given force constants (5 atoms): 2 s on 4 vCPUs (AMD EPYC).", "Together these used 1.8 vCPU-hours."]}}